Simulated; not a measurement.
{"formula": "SrFe12O19", "space_group": "P6_3/mmc", "property": "a first look at the phonon spectrum and its stability", "method": {"name": "harmonic phonons in a learned potential, starting from the crystal as relaxed in r²SCAN+U (U = 2.5 eV on Fe)", "program": "the learned potential PET-OMat", "settings": {"potential": "PET-OMat"}, "run_in": "PET-OMat", "by_quantity": ["standard entropy: PET-OMat, harmonic, on a structure that the potential relaxed and DFT didn't, at 298 K", "heat capacity: PET-OMat, harmonic, at constant volume, on a structure that the potential relaxed and DFT didn't, at 298 K", "highest phonon at Γ without LO–TO splitting: PET-OMat, harmonic, on a structure that the potential relaxed and DFT didn't"], "in_general": "The potential, and not DFT, relaxes the crystal. Force constants come from moving each atom in a supercell. A potential has no electric fields or spins, so the LO–TO splitting is missing. In PET-MAD, 14 of 217 non-magnetic crystals known at room temperature have imaginary modes, and nine in ten of the stable ones' entropies lie within 8% of measured ones (CRC Handbook; Robie and Hemingway, 1995). The potential gives the forces, and no DFT is run. Our own scripts relax the crystal, and find the force constants and frequencies at the calculated wavevectors. phonopy interpolates, and the scripts sum over its modes."}, "notes": ["Dispersion: the lowest and highest modes' frequencies in cm⁻¹ along three lines from Γ, in the reciprocal axes of the conventional cell, up to the wave that doubles the primitive cell. A point with * is interpolated."], "caution": "Some of these results are doubtful; see the notes after them.", "structure": {"cell": {"a": 5.901, "c": 23.041}, "sites": [["Sr", "2c", "1/3", "2/3", 0.25], ["Fe", "2a", 0, 0, 0], ["Fe", "2b", 0, 0, 0.25], ["Fe", "4f", "1/3", "2/3", 0.5272], ["Fe", "4f", "1/3", "2/3", 0.6909], ["Fe", "12k", 0.1688, 0.3376, 0.1092], ["O", "4e", 0, 0, 0.1521], ["O", "4f", "1/3", "2/3", 0.0553], ["O", "6h", 0.8181, 0.6362, 0.25], ["O", "12k", 0.1569, 0.3138, 0.5526], ["O", "12k", 0.4957, 0.9914, 0.1514]], "relaxed_in": "r²SCAN+U (U = 2.5 eV on Fe)", "starting_structure": "a measured one from the Crystallography Open Database"}, "values": {"has_no_imaginary_phonon_by_a_learned_potential": true, "lowest_optical_phonon_at_Γ_(negative_if_imaginary)_by_a_learned_potential_in_cm⁻¹": 35, "highest_phonon_at_Γ_without_the_LO_shift_by_a_learned_potential_in_cm⁻¹": 707, "lowest_phonon_among_the_waves_that_double_the_cell_(negative_if_imaginary)_by_a_learned_potential_in_cm⁻¹": 5, "most_imaginary_phonon_(negative_or_0_if_there_is_none)_by_a_learned_potential_in_cm⁻¹": 0, "top_of_the_phonon_spectrum_by_a_learned_potential_in_cm⁻¹": 734, "mean_phonon_frequency_by_a_learned_potential_in_cm⁻¹": 334, "ratio_of_the_lowest_phonon_gap's_upper_edge_to_its_lower_(1_if_there_is_no_gap)_by_a_learned_potential": 1.02, "zero-point_energy_by_a_learned_potential_in_meV_per_atom": 62.2, "vibrational_entropy_at_298_K_by_a_learned_potential_in_J/(K·mol_of_atoms)": 20.1, "harmonic_heat_capacity_at_298_K_by_a_learned_potential_in_J/(K·mol_of_atoms)": 19.7}, "notes_on_the_results": {"notes": ["Harmonic phonons in the learned potential PET-OMat, which learned PBE, from moving each atom in a supercell at least 11 Å across. The potential itself relaxed the crystal, to 11.35 Å³ per atom, and every value here is for that structure, which DFT didn't relax. The potential has no electric fields, so a polar insulator's LO–TO splitting is missing, and the top of its spectrum may be too low. PET-OMat learned the oxides and fluorides of Fe with a Hubbard U. PET-OMat takes no spins as input, and learned mostly from parallel ones.", "Stability: no mode is imaginary at the wavevectors that were calculated. Between them the interpolation dips to 12i cm⁻¹ in a few modes, which is probably its own error. But the mode of 5 cm⁻¹ at M is within the calculation's noise of zero, and so might be imaginary. A weak instability to a uniform strain can be missed.", "At Γ the optical modes are at 35 (×2), 36 (×2), 45 (×2), 55, 55, 57 (×2), 80 (×2), 84, 84, 91, 92, 100, 113 (×2), 129 (×2), 134, 135, 135, 139 (×2), 142, 143, 149 (×2), 151 (×2), 155 (×2), 156 (×2), 162 (×2), 174, 176 (×2), 179 (×2), 188, 192, 195 (×2), 196, 197, 198 (×2), 201 (×2), 203 (×2), 203, 224 (×2), 225 (×2), 226 (×2), 237, 250 (×2), 258 (×2), 261, 261, 265 (×2), 268 (×2), 268 (×2), 268 (×2), 280, 284 (×2), 287, 291 (×2), 293 (×2), 295, 296, 299, 299, 310 (×2), 312, 312, 325 (×2), 327, 331, 335 (×2), 341 (×2), 342 (×2), 344, 344 (×2), 363 (×2), 367 (×2), 374, 376 (×2), 382 (×2), 386, 389, 405 (×2), 406, 406 (×2), 407 (×2), 407 (×2), 421, 421, 424 (×2), 425 (×2), 428 (×2), 429 (×2), 435, 439, 442, 442, 443, 443, 444, 466, 470, 478, 480, 498 (×2), 499 (×4), 499 (×2), 505 (×2), 506 (×2), 509 (×4), 530 (×2), 530 (×2), 557, 576, 579, 579, 583 (×2), 584 (×2), 587 (×2), 588 (×2), 643, 644, 646, 663, 669, 672, 673, 673, 707 and 707 cm⁻¹. The whole spectrum's top is 734 cm⁻¹.", "On the zone's boundary, where a wave doubles the cell, the lowest mode at each point is 5 cm⁻¹ at M, 8 cm⁻¹ at L and 24 cm⁻¹ at A. The softest has 85% of its kinetic energy on Sr, and moves the atoms mostly perpendicular to c. Sr moves furthest.", "Branches, with each element's share of their kinetic energy: 150 from 0 to 483 cm⁻¹ (51% O, 45% Fe); 40 from 491 to 682 cm⁻¹ (90% O); 2 from 707 to 734 cm⁻¹ (92% O). The widest gap between them spans 25 cm⁻¹. The lowest gap runs from 483 to 491 cm⁻¹, and the frequency of its upper edge is 1.02 times that of its lower edge.", "The mean frequency is 334 cm⁻¹. By element it is 66 for Sr, 242 for Fe and 407 for O. At 298 K the root-mean-square displacement along one axis, averaged over all directions, is 0.470 Å for Sr, 0.101 Å for Fe and 0.126 Å for O. No displacement here counts as a value, and each may be far off, since they rest on the longest waves, which the interpolation makes too soft.", "The zero-point energy is 62.2 meV per atom, and the vibrational free energy, with it, is 34 meV per atom at 298 K, −55 at 600 K and −229 at 1000 K. At 298 K the entropy is 20.1 and the heat capacity at constant volume 19.7 J/(K·mol of atoms), which is 79% of 3R. These leave out anharmonicity, thermal expansion and any part of the electrons or spins.", "Along (ζ, 0, 0), ζ = 0: 0 (×3), 35 (×2), 36 (×2), 45 (×2), 55, 55, 57 (×2), 80 (×2), 84 (×2), 91, 92, 100, 113 (×2), 129 (×2), 134, …, 672, 673, 673, 707, 707; ζ = 1/4*: 12i, 12, 51, 54, 55, 56, 58, 62, 71, 78, 80, 81, 93, 94, 110, …, 660, 674, 678, 723, 725; ζ = 1/2: 5, 9, 57, 59, 73, 74, 75 (×2), 94, 102, 102, 103, 111, 115, 117, 121, …, 671, 676, 682, 730, 730.", "Along (ζ, ζ, 0), ζ = 0: as above; ζ = 1/3*: 54 (×2), 55, 57, 58, 60, 73 (×2), 111, 111 (×2), 117 (×2), 119, 127, 132 (×2), 135, 138 (×2), 139, …, 654, 670, 673, 682, 734 (×2); ζ = 1/2: 5, 9, 57, 59, 73, 74, 75 (×2), 94, 102, 102, 103, 111, 115, 117, 121, …, 671, 676, 682, 730, 730.", "Along (0, 0, ζ), ζ = 0: as above; ζ = 1/4*: 13 (×2), 25, 33 (×2), 37 (×2), 40 (×2), 55, 55, 62 (×2), 72, 77 (×2), 84 (×2), 102, 103, 115 (×2), 126 (×2), …, 672, 673, 673, 707, 707; ζ = 1/2: 24 (×4), 37 (×4), 49 (×2), 55 (×2), 71 (×4), 84 (×2), 105 (×2), 120 (×4), 134 (×2), 143 (×2), 146 (×4), 152 (×4), 155 (×2), 160 (×4), 177 (×4), …, 643 (×2), 653 (×2), 672 (×2), 673 (×2), 707 (×2)."], "on_the_method": {"caveats": ["The mode of 5 cm⁻¹ at M is within the calculation's noise of zero, and so might be imaginary.", "Stability: no mode is imaginary at the wavevectors that were calculated. Between them the interpolation dips to 12i cm⁻¹ in a few modes, which is probably its own error. But the mode of 5 cm⁻¹ at M is within the calculation's noise of zero, and so might be imaginary."]}}, "run_times": {"this_calculation": ["The learned potential PET-OMat, relaxation, and finite-displacement phonons in a supercell (512 atoms, 384 displacements): 3.7 min on 16 vCPUs (AMD EPYC).", "phonopy, phonon spectrum and thermal properties from given force constants (64 atoms): 5 s on 4 vCPUs (AMD EPYC).", "phonopy, phonon dispersion from given force constants (64 atoms): 2 s on 4 vCPUs (AMD EPYC).", "Together these used 59 vCPU-minutes."]}}